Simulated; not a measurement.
{"title": "NH₃(g) → NH₂* + H*, at two neighbouring top atoms (bare C and bare C) on otherwise H-covered diamond(111)", "sort": "dissociative adsorption", "process": "epitaxy on diamond from the vapour, or its doping, pretreatment or contamination", "equation": "NH₃(g) → NH₂* + H*", "surface": "H-covered diamond(111): unreconstructed. Each dangling bond bears H, except at the reacting site. The site is two neighbouring top atoms (C and C), which are bare. What it costs to uncover a site isn't counted. In the equation, * marks a group on the surface.", "molecules": ["ammonia"], "series": [{"series": "dissociative adsorption, as the crystal changes (reaction: NH₃(g) → NH₂* + H*; face: (111); cover of the other sites: H; site: two neighbouring top atoms)", "what_changes": "the crystal", "here": "diamond, at two neighbouring top atoms (bare C and bare C)"}, {"series": "dissociative adsorption, as the reaction changes (crystal: diamond; face: (111); cover of the other sites: H; at two neighbouring top atoms (bare C and bare C))", "what_changes": "the reaction", "here": "NH₃(g) → NH₂* + H*"}, {"series": "dissociative adsorption, as the face changes (reaction: NH₃(g) → NH₂* + H*; crystal: diamond; cover of the other sites: H)", "what_changes": "the face", "here": "(111), at two neighbouring top atoms (bare C and bare C)"}], "method": {"slab": "The slab has 6 atomic layers, and was built at the bulk's r²SCAN+rVV10 lattice constants. Its lowest two layers are held, as is the underside's ending of H. The top's reconstruction and cover were chosen, and weren't tested against others. For this record DFT relaxed all but the 48 held atoms of the slab's 126 (C₉₆H₃₀), in a periodic cell of 10.06 by 10.06 Å at 120° (0.88 nm²) that is 22.5 Å high.", "dft": "Plane-wave PAW DFT in our DFT code, with a cutoff of 510 eV (around which the plane waves fade out), a 2×2 mesh of k-points shifted from Γ by 0.5 and 0.5 of a step, Gaussian smearing of 0.02 eV and a dipole correction. Each gas is one molecule in a box, at the same cutoff. Structures were converged on r²SCAN+rVV10's own forces, to 0.03 eV/Å unless a doubt says otherwise, by our optimiser, in which a learned potential only chooses the next point. Each energy is then a single point with a search for lower electronic states, magnetic ones included. The values in HSE06-D3(BJ), rev-vdW-DF2, RPBE and ωB97M-V are such single points on r²SCAN+rVV10's structures, and not those methods' own minima or saddles. RPBE has no dispersion term, so can put a state that dispersion binds, as it does a large adsorbed molecule, far too high.", "search": "Paths were searched with the potential PET-MAD (PET-MAD-S 1.6, learned from r²SCAN without spin), with D3(BJ) added. From 2 choices of reacting atoms it relaxed 96 poses with the bonds half made, tried to climb from 2 of them to saddles, and drove the bonds from 10 other starts, and found 9 paths, repeats included. 3 of the lowest paths were then tried in DFT. The record gives one that runs downhill from the gas if there is one, and otherwise the lowest, preferring those without side reactions. Each saddle has a negative curvature in DFT, and was followed down on both sides. A lower path, or another reaction altogether, may exist. Any barrier between the gas and the path's start wasn't searched for in DFT.", "zero_point_terms": "They are harmonic, from the vibrations of 11 atoms at and around the reacting bonds, with all the others held. Each is for r²SCAN+rVV10's own states, and needn't suit a method whose value is between others.", "warnings": "The optimiser's points go through the program's interface for dynamics, which can warn of a trajectory's energy whenever the search jumps to an unrelated structure. A real change of electronic state at a given structure shows against its single point, and is then listed as a doubt."}, "known_errors": ["This sort of step missed our check against measurements. Against 3 measured activation energies of hydrides' and HCl's sticking on Si(001) and Ge(001), with zero-point terms added and the lowest of our mechanisms for each, r²SCAN+rVV10 was off by 0.33 eV on average (98% of their mean size), and too low in each. On the same structures the error was 0.26 eV (77%) in HSE06-D3(BJ), 0.21 eV (62%) in rev-vdW-DF2, 0.19 eV (57%) in RPBE. An apparent activation energy of sticking is only a rough measure of the saddle's energy from the gas.", "In 94 random steps of this kind, a second search with two to four times the tries found a path more than 0.1 eV lower, or one with no barrier, in 6, where barriers averaged 1.0 eV. Six slower ones hadn't ended, and neither search can find a mechanism that wasn't among its routes.", "On our structures, mostly of non-metals, VASP's single points repeated 133 of r²SCAN+rVV10's barriers to 0.008 eV on average (1% of their mean size), and 159 reaction energies to 0.012 eV (1%). A finer k-mesh moved such values by under 0.01 eV on average (under 1%), and by 0.17 eV at most.", "Energies are electronic ones, extrapolated to no smearing, with no zero-point, thermal or entropy terms and no spin–orbit coupling. They hold for this slab and coverage, and the slab's size wasn't varied for this case."], "doubts": ["Some of these results are doubtful; see the notes after them."], "reacting_bonds": {"site_and_mechanism": "NH₂ goes to a surface C atom and H to the other", "bonds_to_form": ["N127–C6", "H128–C1"], "bonds_to_break": ["N127–H128"]}, "outcome": "One saddle was found on the path.", "values": [{"quantity": "barrier", "definition": "The energy of the saddle less that of the path's start.", "eV": {"r²SCAN+rVV10": 0.55, "HSE06-D3(BJ)": 0.63, "rev-vdW-DF2": 0.43, "RPBE": 0.62, "ωB97M-V": 0.72}, "agreement": "The slab's 4 methods with dispersion span 0.29 eV, or 53% of r²SCAN+rVV10's value.", "zero_point_term_to_add_eV": {"r²SCAN+rVV10": -0.14}}, {"quantity": "saddle's energy from the gas", "definition": "The energy of the saddle less that of the reactants apart. It's negative where the saddle lies below the gas's level.", "eV": {"r²SCAN+rVV10": 0.3, "HSE06-D3(BJ)": 0.4, "rev-vdW-DF2": 0.19, "RPBE": 0.62, "ωB97M-V": 0.48}, "agreement": "The slab's 4 methods with dispersion agree on the sign, and span 0.29 eV, or 97% of r²SCAN+rVV10's value. RPBE, without dispersion, has the same sign as r²SCAN+rVV10.", "zero_point_term_to_add_eV": {"r²SCAN+rVV10": -0.1}}, {"quantity": "reverse barrier", "definition": "The energy of the saddle less that of the path's end.", "eV": {"r²SCAN+rVV10": 3.47, "HSE06-D3(BJ)": 3.77, "rev-vdW-DF2": 3.54, "RPBE": 3.13, "ωB97M-V": 4.19}, "agreement": "The slab's 4 methods with dispersion span 0.72 eV, or 21% of r²SCAN+rVV10's value.", "zero_point_term_to_add_eV": {"r²SCAN+rVV10": -0.31}}, {"quantity": "adsorption energy", "definition": "The energy of the path's start less that of the reactants apart. It's negative where the gas binds, before it reacts. Only places near the reacting sites were searched.", "eV": {"r²SCAN+rVV10": -0.25, "HSE06-D3(BJ)": -0.23, "rev-vdW-DF2": -0.24, "RPBE": 0.01, "ωB97M-V": -0.24}, "agreement": "The slab's 4 methods with dispersion agree on the sign, and span 0.02 eV, or 8% of r²SCAN+rVV10's value.", "zero_point_term_to_add_eV": {"r²SCAN+rVV10": 0.04}}, {"quantity": "reaction energy", "definition": "The energy of the path's end less that of the reactants apart. It's negative where the step releases energy. The product is the minimum in which this path ends, and may not be the lowest.", "eV": {"r²SCAN+rVV10": -3.17, "HSE06-D3(BJ)": -3.36, "rev-vdW-DF2": -3.35, "RPBE": -2.51, "ωB97M-V": -3.72}, "agreement": "The slab's 4 methods with dispersion agree on the sign, and span 0.55 eV, or 17% of r²SCAN+rVV10's value. RPBE, without dispersion, has the same sign as r²SCAN+rVV10.", "zero_point_term_to_add_eV": {"r²SCAN+rVV10": 0.21}}], "rate_constants": {"about": "log₁₀ of rates in s⁻¹ over one saddle at one site, by harmonic transition-state theory. Each takes its method's energies, and r²SCAN+rVV10's quantum vibrations of the atoms that the zero-point terms cover, with those under 50 cm⁻¹ raised to that. The spread is that of the methods with dispersion. It isn't the whole error, since tunnelling, other paths, anharmonic motion and the other atoms' entropy are left out. None is given where a barrier is too low for the theory, or from a molecule that the method binds by under 3kT. They haven't been checked against measurements, and aren't rates of growth or etching.", "tables": [{"of": "From the gas over the saddle. It's for a free site and an ideal gas at 1 Torr, and holds while adsorbed molecules mostly desorb again. None is given where they would mostly fill the site.", "rates": [{"celsius": 700, "log10_per_second": {"r²SCAN+rVV10": 2.3, "HSE06-D3(BJ)": 1.8, "rev-vdW-DF2": 2.9, "RPBE": 0.6, "ωB97M-V": 1.4}, "spread_in_decades": 1.5}, {"celsius": 900, "log10_per_second": {"r²SCAN+rVV10": 2.6, "HSE06-D3(BJ)": 2.2, "rev-vdW-DF2": 3.1, "RPBE": 1.2, "ωB97M-V": 1.9}, "spread_in_decades": 1.2}, {"celsius": 1100, "log10_per_second": {"r²SCAN+rVV10": 2.9, "HSE06-D3(BJ)": 2.5, "rev-vdW-DF2": 3.3, "RPBE": 1.7, "ωB97M-V": 2.2}, "spread_in_decades": 1.1}]}, {"of": "Backwards from the path's end over the saddle.", "rates": [{"celsius": 700, "log10_per_second": {"r²SCAN+rVV10": -1.5, "HSE06-D3(BJ)": -3.1, "rev-vdW-DF2": -1.9, "RPBE": 0.2, "ωB97M-V": -5.3}, "spread_in_decades": 3.8}, {"celsius": 900, "log10_per_second": {"r²SCAN+rVV10": 1.4, "HSE06-D3(BJ)": 0.1, "rev-vdW-DF2": 1.1, "RPBE": 2.8, "ωB97M-V": -1.7}, "spread_in_decades": 3.1}, {"celsius": 1100, "log10_per_second": {"r²SCAN+rVV10": 3.5, "HSE06-D3(BJ)": 2.4, "rev-vdW-DF2": 3.2, "RPBE": 4.7, "ωB97M-V": 0.8}, "spread_in_decades": 2.7}]}]}, "notes": ["RPBE's values are less sure, since the program warned of the path's start (changed order)."], "states": {"about": "All of these are r²SCAN+rVV10's, unless a key names another method. An atom's number is its place in the cell, and a bonded neighbour is any atom within about 1.3 times the sum of the covalent radii, which at a saddle can be a mere contact. Energies count from the surface before the step, with any arriving gas far away. An imaginary wavenumber is from DFT's curvature along a direction that the optimiser's model gave, so its size is a lower limit. Stiff vibrations are the harmonic ones above 1300 cm⁻¹, of the atoms around the reacting bonds alone. Atoms' moments are Hirshfeld's. A slab's gap and edges are those of the whole thin slab at its k-points, surface states and underside included, so they aren't the material's own. Those points omit Γ, so they can overstate even the slab's gap, and serve only to compare states. Where a molecule has no bound empty level, its LUMO is a state of its box. The dipole is the whole cell's, and is positive where its positive end is on top.", "in_order": [{"state": "the surface before the step", "is": "a minimum", "bonded_neighbours_Å": {"C1": "C17 1.50, C29 1.50, C18 1.50", "C6": "C22 1.50, C23 1.50, C18 1.50"}, "bader_charges_e": {"C1": -0.09, "C6": -0.09}, "moments_muB": {"cell": 2.0, "C1": 0.6, "C6": 0.6}, "gap_eV": {"r²SCAN+rVV10": 2.11, "HSE06-D3(BJ)": 2.77}, "band_edges_from_the_vacuum_eV": {"r²SCAN+rVV10": {"highest_filled": -3.97, "lowest_empty": -1.86}, "HSE06-D3(BJ)": {"highest_filled": -4.32, "lowest_empty": -1.55}}, "dipole_e_Å": -0.19}, {"state": "the arriving gas", "is": "a molecule of NH₃", "lengths_Å": {"N127–H128": 1.01}, "stiff_vibrations_per_cm": [1670, 1671, 3473, 3592, 3595], "bonded_neighbours_Å": {"N127": "H128 1.01, H129 1.01, H130 1.01", "H128": "N127 1.01"}, "bader_charges_e": {"N127": -1.05, "H128": 0.35}, "homo_lumo_gap_eV": {"r²SCAN+rVV10": 6.23, "HSE06-D3(BJ)": 6.76}}, {"state": "the path's start", "is": "a minimum", "energy_eV": -0.25, "lengths_Å": {"N127–C6": 3.98, "H128–C1": 2.24, "N127–H128": 1.02}, "stiff_vibrations_per_cm": [1656, 1664, 3346, 3510, 3569], "bonded_neighbours_Å": {"C1": "C18 1.50, C17 1.50, C29 1.50", "C6": "C22 1.50, C18 1.50, C23 1.50", "N127": "H129 1.01, H130 1.01, H128 1.02", "H128": "N127 1.02"}, "bader_charges_e": {"C1": -0.1, "C6": -0.09, "N127": -1.08, "H128": 0.36, "sum over the atoms from the gas": -0.03}, "moments_muB": {"cell": 2.0, "C6": 0.6, "C1": 0.56}, "gap_eV": {"r²SCAN+rVV10": 1.96, "HSE06-D3(BJ)": 2.64}, "dipole_e_Å": -0.26}, {"state": "the saddle", "is": "a saddle", "energy_eV": 0.3, "lengths_Å": {"N127–C6": 3.62, "H128–C1": 1.26, "N127–H128": 1.39}, "angles_deg": {"H128–N127–C6": 47, "N127–H128–C1": 175}, "imaginary_wavenumber_per_cm": 1076, "stiff_vibrations_per_cm": [1322, 1425, 1541, 3370, 3460], "bonded_neighbours_Å": {"C1": "H128 1.26, C18 1.52, C29 1.52, C17 1.52", "C6": "C18 1.49, C23 1.50, C22 1.50", "N127": "H129 1.02, H130 1.03", "H128": "C1 1.26"}, "bader_charges_e": {"C1": -0.1, "C6": -0.09, "N127": -0.9, "H128": 0.23, "sum over the atoms from the gas": -0.02}, "moments_muB": {"cell": 0.0, "C6": 0.57, "N127": -0.48, "C1": -0.22}, "gap_eV": {"r²SCAN+rVV10": 1.32, "HSE06-D3(BJ)": 2.06}, "dipole_e_Å": -0.32}, {"state": "the path's end", "is": "a minimum", "energy_eV": -3.17, "lengths_Å": {"N127–C6": 1.47, "H128–C1": 1.1, "N127–H128": 2.49}, "stiff_vibrations_per_cm": [1314, 1315, 1335, 1646, 2992, 3510, 3582], "bonded_neighbours_Å": {"C1": "H128 1.10, C29 1.53, C18 1.53, C17 1.53", "C6": "N127 1.47, C22 1.55, C18 1.55, C23 1.55", "N127": "H129 1.01, H130 1.01, C6 1.47", "H128": "C1 1.10"}, "bader_charges_e": {"C1": 0.02, "C6": 0.34, "N127": -1.05, "H128": -0.01, "sum over the atoms from the gas": -0.38}, "gap_eV": {"r²SCAN+rVV10": 3.35, "HSE06-D3(BJ)": 3.77}, "dipole_e_Å": -0.06}]}, "structures": {"about": "Positions in Å of the reacting groups and the atoms that hold them, with the vacuum along +z. The slab is periodic in its plane, so two bonded atoms may be printed a cell apart. The minima and saddles are r²SCAN+rVV10's.", "the path's start": "C1 1.26 0.73 11.58; C6 2.51 2.91 11.59; C17 0.00 1.45 11.21; C18 2.51 1.45 11.22; C22 1.26 3.63 11.21; C23 3.77 3.63 11.21; C29 1.26 -0.72 11.21; N127 1.00 1.10 14.80; H128 1.15 0.89 13.81; H129 1.38 0.32 15.32; H130 1.60 1.89 15.00", "the saddle": "C1 1.26 0.72 11.65; C6 2.52 2.91 11.58; C17 0.00 1.45 11.20; C18 2.51 1.45 11.22; C22 1.26 3.63 11.21; C23 3.77 3.63 11.21; C29 1.26 -0.72 11.20; N127 1.18 0.90 14.28; H128 1.20 0.75 12.91; H129 1.90 0.22 14.53; H130 1.67 1.79 14.35", "the path's end": "C1 1.25 0.72 11.68; C6 2.51 2.90 11.73; C17 0.00 1.45 11.19; C18 2.51 1.45 11.21; C22 1.25 3.63 11.21; C23 3.77 3.63 11.20; C29 1.26 -0.73 11.19; N127 2.44 2.86 13.20; H128 1.25 0.72 12.78; H129 3.26 2.42 13.59; H130 2.41 3.79 13.58"}, "notes_on_the_results": {"doubts": ["The total spin changes between the path's start and the saddle. The crossing between the spin states wasn't calculated, and may lie higher or slow the step.", "The single point of the surface before the step has a force of 0.12 eV/Å, where the run that made its structure had 0.01.", "The program warned of the electronic state or energy of the surface before the step (changed order).", "The program warned of the electronic state or energy of the saddle (cancelled moments)."]}, "run_times": ["relaxations with the learned potential PET-MAD and D3(BJ) (126 atoms): 56 s on 8 vCPUs (AMD EPYC).", "r²SCAN+rVV10 relaxation in our DFT code, with the learned potential PET-MAD choosing the steps, 7 runs (126 to 130 atoms): 59 to 916 s each on 16 vCPUs (AMD EPYC, Intel Xeon, Intel Xeon 6975P-C, Intel Xeon Platinum 8259CL).", "r²SCAN+rVV10 single point in our DFT code, with a search for lower electronic states, 10 runs (126 to 130 atoms): 122 to 321 s each on 16 vCPUs (AMD EPYC, AMD EPYC 9755, Intel Xeon).", "search for the step's paths with the learned potential PET-MAD and D3(BJ) (130 atoms): 2,335 s on 16 vCPUs (AMD EPYC).", "r²SCAN+rVV10 relaxation of a molecule in our DFT code, with the learned potential PET-MAD choosing the steps (4 atoms): 12 s on 8 vCPUs (AMD EPYC).", "r²SCAN+rVV10 single point of a molecule in our DFT code, with a search for lower electronic states (4 atoms): 13 s on 8 vCPUs (AMD EPYC).", "r²SCAN+rVV10 search for saddles and their ends in our DFT code, with the learned potential PET-MAD choosing the steps (130 atoms): 6,005 s on 16 vCPUs (AMD EPYC).", "rev-vdW-DF2 single point of a molecule in our DFT code, with a search for lower electronic states (4 atoms): 10 s on 8 vCPUs (AMD EPYC).", "RPBE single point of a molecule in our DFT code, with a search for lower electronic states (4 atoms): 6 s on 8 vCPUs (AMD EPYC).", "HSE06-D3(BJ) single point of a molecule in our DFT code, with a search for lower electronic states (4 atoms): 11 s on 8 vCPUs (AMD EPYC).", "ωB97M-V single point of a molecule in our DFT code, with a search for lower electronic states (4 atoms): 32 s on 8 vCPUs (AMD EPYC).", "rev-vdW-DF2 single point in our DFT code, with a search for lower electronic states (126 atoms): 77 s on 16 vCPUs (AMD EPYC).", "RPBE single point in our DFT code, with a search for lower electronic states (126 atoms): 71 s on 16 vCPUs (AMD EPYC).", "HSE06-D3(BJ) single point in our DFT code, with a search for lower electronic states (126 atoms): 399 s on 16 vCPUs (Intel Xeon).", "ωB97M-V single point in our DFT code, with a search for lower electronic states (126 atoms): 2,846 s on 16 vCPUs (Intel Xeon).", "rev-vdW-DF2 single points on 3 structures in our DFT code, with a search for lower electronic states (130 atoms): 235 s on 16 vCPUs (AMD EPYC).", "RPBE single points on 3 structures in our DFT code, with a search for lower electronic states (130 atoms): 492 s on 16 vCPUs (Intel Xeon).", "HSE06-D3(BJ) single points on 3 structures in our DFT code, with a search for lower electronic states (130 atoms): 47 s on one H100.", "ωB97M-V single points on 3 structures in our DFT code, with a search for lower electronic states (130 atoms): 106 s on one H100.", "r²SCAN+rVV10 force constants by finite differences in our DFT code, 4 runs (126 to 130 atoms): 691 to 2,287 s each on 16 vCPUs (AMD EPYC, Intel Xeon).", "r²SCAN+rVV10 force constants by finite differences in our DFT code (4 atoms): 40 s on 8 vCPUs (AMD EPYC)."]}